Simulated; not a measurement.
{"formula": "Mg2CdTe3", "space_group": "Cc", "property": "dielectric response", "method": {"name": "r²SCAN perturbation theory for the field, and r²SCAN+rVV10 finite displacements for the vibrations, at 0 K", "program": "dft", "known_error": "In our tests against measurements, in r²SCAN, electronic permittivities of main-group and closed-shell compounds were typically 4% too high (65 crystals), and static ones under 20 were 4% off (85, mostly measured at room temperature)."}, "notes": ["The indices and the reflectance, at normal incidence, hold well below the gap and above the vibrations, and the polarisability is by Clausius and Mossotti's relation. A single permittivity is a mean over directions, and the single index and the reflectance follow from the mean electronic permittivity. The principal indices are listed lowest first, and the birefringence is their spread.", "Tensors have x along a and y in the plane of a and b, and a Born tensor is that of the atom at its site's listed position, with a row for each direction of the field. An element's sites are numbered in the structure's order.", "The listed frequencies are harmonic, at Γ and transverse, with each degenerate set given once. Stability away from Γ wasn't calculated.", "The static permittivity is for a cell that keeps its shape, so it leaves out any part from a piezoelectric strain.", "The values leave out spin–orbit coupling.", "The remaining notes are on the crystal's structure and ground state.", "The gap in r²SCAN+rVV10 is typically 20 to 30% too narrow, by our tests.", "With spin–orbit coupling a gap in r²SCAN+rVV10 is usually too narrow, so it needn't be nearer the real one than the gap without."], "structure": {"cell": {"a": 7.917, "b": 13.711, "c": 7.922, "beta": 109.49}, "sites": [["Mg", "4a", 0, 0.0831, 0], ["Mg", "4a", 0.0019, 0.2495, 0.5001], ["Cd", "4a", 0.0016, 0.416, 1.0005], ["Te", "4a", 0.3733, 0.0853, 0.1219], ["Te", "4a", 0.375, 0.2524, 0.6272], ["Te", "4a", 0.3807, 0.4166, 0.1271]], "relaxed_in": "r²SCAN+rVV10", "starting_structure": "a calculated one from the Alexandria database"}, "values": {"static_permittivity": 8.13, "electronic_permittivity": 5.65, "ionic_permittivity": 2.48, "refractive_index": 2.38, "principal_refractive_indices": [2.373, 2.376, 2.38], "birefringence": 0.007, "reflectance_below_the_gap": 0.166, "electronic_polarisability_Å3_per_formula_unit": 29.4, "static_permittivity_tensor": [[8.12, 0, -0.01], [0, 8.11, 0], [-0.01, 0, 8.15]], "electronic_permittivity_tensor": [[5.64, 0, 0], [0, 5.63, 0], [0, 0, 5.66]], "born_charges_e": [{"site": "Mg1", "mean": 1.92, "tensor": [[1.91, 0.15, 0.08], [-0.16, 1.94, -0.01], [0.09, 0.01, 1.9]]}, {"site": "Mg2", "mean": 1.92, "tensor": [[1.94, 0.12, -0.04], [-0.18, 1.92, -0.12], [-0.04, 0.13, 1.9]]}, {"site": "Cd", "mean": 2.13, "tensor": [[2.12, -0.02, -0.03], [-0.02, 2.1, -0.1], [-0.03, 0.11, 2.16]]}, {"site": "Te1", "mean": -2.0, "tensor": [[-1.99, 0, -0.01], [0, -1.97, 0], [0, 0.01, -2.05]]}, {"site": "Te2", "mean": -1.98, "tensor": [[-1.98, 0.03, 0.03], [0, -2.0, -0.04], [0.04, 0, -1.96]]}, {"site": "Te3", "mean": -1.98, "tensor": [[-2.0, 0.02, -0.03], [0, -1.99, -0.02], [-0.05, -0.01, -1.96]]}], "infrared_active_frequencies_cm-1": [33, 33, 43, 46, 50, 55, 64, 66, 71, 72, 113, 114, 115, 116, 120, 138, 139, 141, 142, 144, 144, 238, 240, 242, 243, 243, 244, 245, 247, 252, 256, 258, 268], "permittivity_that_each_adds": [0.0, 0.0, 0.0, 0.05, 0.04, 0.01, 0.05, 0.01, 0.02, 0.0, 0.02, 0.0, 0.0, 0.01, 0.0, 0.21, 0.19, 0.14, 0.02, 0.18, 0.05, 0.0, 0.01, 0.01, 0.04, 0.11, 0.34, 0.38, 0.28, 0.16, 0.06, 0.07, 0.01], "other_optical_frequencies_cm-1": [], "highest_polar_longitudinal_frequency_cm-1": 281}, "ground_state": {"method": "r²SCAN+rVV10", "program": "dft", "energy_above_hull_meV_per_atom": 2, "magnetic_order": "none"}, "notes_on_the_results": {"notes": ["Of the 2.48 that the ions add to the mean permittivity, 0.38 comes from the vibration at 245 cm⁻¹ (kinetic energy 84% Mg and 16% Te), 0.34 from that at 244 cm⁻¹ (85% Mg and 15% Te) and 0.28 from that at 247 cm⁻¹ (89% Mg and 11% Te). The lowest vibration that adds 0.1 or more is at 138 cm⁻¹ (52% Cd and 47% Te), and adds 0.21. The polar vibrations' mean frequency, weighted by what each adds and taken over inverse squares, is 166 cm⁻¹. That leaves out those under 64 cm⁻¹, which together add only 0.10.", "The lowest optical vibration's kinetic energy is 59% Te and 35% Cd, and the highest one's 97% Mg."]}, "run_times": {"this_property": ["r²SCAN+rVV10 finite-difference Γ-point phonons with their ground state (12 atoms, 36 k-points): 13 min on 16 vCPUs (AMD EPYC).", "r²SCAN DFPT permittivity and Born charges with their ground state (12 atoms, 36 k-points, 360-point k-mesh for the field's response in a reduced basis): 6.5 min on 16 vCPUs (AMD EPYC).", "Together these used 5.3 vCPU-hours."]}}